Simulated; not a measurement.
{"formula": "Cs3NaPb4", "space_group": "Cmcm", "property": "electronic permittivity and Born charges", "method": {"name": "HSE06 perturbation theory, with the ions held, on the structure from r²SCAN", "program": "dft", "known_error": "In our tests of HSE06 on 19 crystals without moments, the electronic permittivity was typically 2% from the measured one, and at worst 35% too low."}, "notes": ["The structure's stability wasn't tested in HSE06.", "The values leave out spin–orbit coupling."], "caution": "Some of these results are doubtful; see the notes after them.", "structure": {"cell": {"a": 7.416, "b": 17.507, "c": 11.175}, "sites": [["Cs", "4c", 0, 0.2373, 0.25], ["Cs", "8f", 0, 0.3885, 0.5548], ["Na", "4a", 0, 0, 0], ["Pb", "8f", 0, 0.1715, 0.6137], ["Pb", "8g", 0.2179, 0.9528, 0.25]], "relaxed_in": "r²SCAN", "starting_structure": "a measured one from the Crystallography Open Database"}, "values": {"electronic_permittivity": null, "refractive_index": null, "principal_refractive_indices": null, "birefringence": null, "reflectance_below_the_gap": null, "electronic_polarisability_Å3_per_formula_unit": null, "electronic_permittivity_tensor": null, "born_charges_e": null}, "ground_state": {"method": "r²SCAN", "program": "dft", "energy_above_hull_meV_per_atom": 0, "magnetic_order": "none"}, "notes_on_the_results": {"notes": ["Those differ slightly, which adds to the error of any difference between the runs, and can by itself fail a check.", "The numbers that follow are only as calculated, and are too unsure to count as results. The response to a field didn't converge with the k-points of our usual mesh, and no finer one was run.", "Electronic permittivity ε∞, with the ions held: 11.06 along a, 7.74 along b and 8.28 along c, with a mean of 9.03. Well below the gap and above the vibrations, the mean gives a refractive index of 3.005, and the birefringence is 0.544.", "Born charges in e, as means over directions: Cs1 +1.40, Cs2 +1.34 (principal values +1.11, +1.32 and +1.59), Na +0.59 (principal values −0.15, −0.14 and +2.05), Pb1 −1.12 (principal values −2.30, −0.56 and −0.49), Pb2 −1.22 (principal values −2.23, −0.86 and −0.56).", "Where the gap without exact exchange is narrow or closed, as it is here, HSE06's electronic permittivity can be far off.", "The remaining notes are on the crystal's structure and ground state.", "Spin–orbit coupling narrows the gap in r²SCAN little, if at all. In our tests on such compounds of Pb, Bi or Po, that gap was typically 20 to 30% narrower than HSE06's, which may itself be too wide."]}, "run_times": {"this_property": ["HSE06 single point (16 atoms, 18 k-points): 48 s on 16 vCPUs (Intel Xeon).", "HSE06 DFPT permittivity and Born charges with their ground state (16 atoms, 18 k-points): 32 min on 32 vCPUs (Intel Xeon).", "r²SCAN DFPT permittivity and Born charges with their ground state (16 atoms, 18 k-points): 2.8 min on 16 vCPUs (Intel Xeon).", "r²SCAN DFPT permittivity and Born charges with their ground state (16 atoms, 45 k-points, 360-point k-mesh for the density and further k-points of its own for the field's response): 8.5 min on 16 vCPUs (AMD EPYC).", "Together these used 21 vCPU-hours."]}}